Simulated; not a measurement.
{"formula": "Bi3In5S12", "space_group": "C2/m", "property": "Bader charges", "method": {"name": "r²SCAN, with Bader's analysis of the density", "program": "our DFT code", "known_error": "In our tests on over 100 crystals, our DFT code's and VASP's mean charges of an element differed by 0.01 e in the median, and by about 0.3 e at most, in perchlorates, where our DFT code's match a calculation with all the electrons."}, "notes": ["Sites are numbered by element in the order of the structure's list, and are given only where an element's atoms differ by 0.05 e or more.", "A Bader charge is not an oxidation state: in a salt it's usually smaller, and in an alloy it also counts how the atoms share the space.", "Our own script averages the atoms' charges, and gives any maximum of the density on a bond between two like atoms of a non-metal or metalloid to those atoms.", "The values leave out spin–orbit coupling.", "The remaining notes are on the crystal's structure and ground state.", "With spin–orbit coupling a gap in r²SCAN is usually too narrow, so it needn't be nearer the real one than the gap without."], "caution": "The crystal's structure or ground state is in some doubt; see the notes after the results.", "values": {"mean_charges_e": {"Bi": 1.37, "In": 1.44, "S": -0.94}, "charges_of_unlike_sites_e": {"S1": -0.93, "S2": -0.96, "S3": -1.0, "S4": -0.98, "S5": -0.79, "S6": -0.92, "S7": -1.0, "S8": -0.77, "S9": -0.99, "S10": -0.96, "S11": -0.92, "S12": -1.07}, "mean_basin_volumes_Å3": {"Bi": 22.6, "In": 15.4, "S": 26.9}}, "structure": {"cell": {"a": 33.42, "b": 3.893, "c": 14.465, "beta": 90.37}, "sites": [["Bi", "4i", 0.1344, 0, 0.4855], ["Bi", "4i", 0.3228, 0, 0.7698], ["Bi", "4i", 0.447, 0, 0.2903], ["In", "2a", 0, 0, 0], ["In", "2c", 0, 0, 0.5], ["In", "4i", 0.0699, 0, 0.22], ["In", "4i", 0.2179, 0, 0.9161], ["In", "4i", 0.3264, 0, 0.2799], ["In", "4i", 0.4022, 0, 0.0058], ["S", "4i", 0.0057, 0, 0.3186], ["S", "4i", 0.0621, 0, 0.9013], ["S", "4i", 0.1144, 0, 0.6816], ["S", "4i", 0.1251, 0, 0.1028], ["S", "4i", 0.1931, 0, 0.3483], ["S", "4i", 0.2217, 0, 0.7372], ["S", "4i", 0.2277, 0, 0.0902], ["S", "4i", 0.3185, 0, 0.459], ["S", "4i", 0.3376, 0, 0.1016], ["S", "4i", 0.397, 0, 0.6897], ["S", "4i", 0.4473, 0, 0.473], ["S", "4i", 0.4661, 0, 0.8947]], "relaxed_in": "r²SCAN", "starting_structure": "a calculated one from the Materials Project"}, "ground_state": {"method": "r²SCAN", "program": "our DFT code", "energy_above_hull_meV_per_atom": 10, "magnetic_order": "none"}, "notes_on_the_results": {"notes": ["The remaining notes are on the crystal's structure and ground state.", "The crystal's relaxation began in space group P1 with 40 atoms in the primitive cell, and ended within 0.03 Å of the higher symmetry of space group C2/m.", "The ground state's band edges weren't searched for again with spin–orbit coupling, so its gap with that may be too wide.", "Spin–orbit coupling narrows the gap in r²SCAN little, if at all. In our tests on such compounds of Pb, Bi or Po, that gap was typically 20 to 30% narrower than HSE06's, which may itself be too wide."]}, "run_times": {"this_property": ["Our DFT code, r²SCAN single point with Bader charges (40 atoms, 48 k-points): 88 s on 16 vCPUs (AMD EPYC)."]}}